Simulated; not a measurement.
{"formula": "Cu3Mg2SbO6", "space_group": "R-3c", "property": "vacancy", "of": {"defect": "Cu vacancy", "charge": 0}, "method": {"name": "r²SCAN supercell, relaxed in a fixed cell", "program": "dft", "known_error": "In 25 pure metals the vacancy's energy was 0.3 eV from the measured one on average and up to 1.1 eV off, and five vacancies other than O's in compounds with a gap were 0.2 to 1.1 eV too low; no alloy or metallic compound was checked, and of magnetic compounds only two oxides, whose O vacancies were 0.3 and 0.9 eV too high."}, "notes": ["It is in a supercell of 96 atoms that repeats every 10.7 Å.", "In the compound the chemical potential of Cu is at most its element's, and wherever it is lower, the vacancy costs less by as much.", "Only the neutral defect was calculated, though in a crystal with a gap a charged one may cost less.", "The values leave out spin–orbit coupling.", "The remaining notes are on the crystal's structure and ground state.", "r²SCAN puts Cu's and Ag's filled d levels too high, so such a compound's gap is typically 0.8 to 1.5 eV too narrow, and can close."], "caution": "Some of these results are doubtful; see the notes after them.", "values": {"formation_energy_with_its_atom_put_in_its_element_eV": 1.12, "the_same_with_no_atom_moved_eV": 1.52, "element_as": "fcc Cu (space group Fm-3m)", "change_of_net_moment_muB": null}, "structure": {"cell": {"a": 5.351, "c": 34.383}, "sites": [["Cu", "18e", 0.3482, 0, 0.25], ["Mg", "12c", 0, 0, 0.1671], ["Sb", "6b", 0, 0, 0], ["O", "36f", 0.0012, 0.3203, 0.5299]], "relaxed_in": "r²SCAN", "starting_structure": "a calculated one from the Open Quantum Materials Database"}, "ground_state": {"method": "r²SCAN", "program": "dft", "energy_above_hull_meV_per_atom": 0, "magnetic_order": "none"}, "notes_on_the_results": {"notes": ["Relaxing moves the nearest atoms: 2 O by 0.03 Å outwards.", "It has a moment of 0.08 μB. This cell's electrons don't divide between the spins in whole numbers, as a lone defect's would, so its moment is unsure. The crystal's gap in r²SCAN is 1.43 eV, and the vacancy leaves 1.0 holes in the valence band or near it. Electrons or holes crowd the band of so small a cell, and an estimate of that, 0.06 eV, has been taken off the energy.", "Many real oxides, nitrides and halides trap a hole on one or two anions beside a cation's vacancy, and a functional without exact exchange tends to spread it. So such a vacancy's empty levels may lie much deeper in the gap, and nothing here shows that it is a shallow acceptor.", "A learned potential (PET-OMat) gave DFT its first guess, and found no other low minimum by pushing the atoms around this vacancy."]}, "run_times": {"this_property": ["The learned potential PET-OMat, relaxations of a supercell with a vacancy (95 atoms, 1 defect position): 50 s on 16 vCPUs (AMD EPYC).", "r²SCAN relaxation in a fixed cell, 3 runs (9 k-points): from 47 s (95 atoms, 5 steps) to 2.5 min (95 atoms, spin-polarised, 2 steps) on 16 vCPUs (Intel Xeon), summing to 4.2 min.", "r²SCAN single point, 4 runs (95 atoms, spin-polarised): from 34 s to 2.1 min (both of those: 9 k-points) on 16 vCPUs, summing to 5.6 min.", "r²SCAN single point, 2 runs (24 atoms): 11 s (36 k-points) and 13 s (64 k-points) on 4 vCPUs (Intel Xeon).", "Together these used 2.9 vCPU-hours.", "Its runs, timed or not, include those on the perfect crystal, but not any shared ones behind its element's energy."]}}